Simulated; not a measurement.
{"formula": "RuPdPt2", "space_group": "R-3m", "property": "band gap", "method": {"name": "HSE06, without phonons or spin–orbit coupling", "program": "dft", "known_error": "In our tests HSE06 closed several narrow gaps, of up to 0.3 eV, and an optical one of 0.75 eV. A zero can also be false where the real crystal has a lower symmetry."}, "values": {"band_gap_eV": 0.0, "band_gap_with_spin_orbit_eV": null}, "structure": {"cell": {"a": 2.756, "c": 26.845}, "sites": [["Ru", "3a", 0, 0, 0], ["Pd", "3b", 0, 0, 0.5], ["Pt", "6c", 0, 0, 0.2525]], "relaxed_in": "r²SCAN", "starting_structure": "a calculated one from the Alexandria database"}, "ground_state": {"method": "r²SCAN", "program": "dft", "energy_above_hull_meV_per_atom": 42, "band_gap_eV": 0.0, "band_gap_with_spin_orbit_eV": 0.0, "magnetic_order": "none"}, "notes_on_the_results": {"notes": ["HSE06 with spin–orbit coupling wasn't run, since so plain a metal would have no gap with it either."]}, "run_times": {"this_property": ["HSE06 single point with band energies (4 atoms, 256 k-points, bands at 8 k-points): 14 s on 16 vCPUs (AMD EPYC)."]}}